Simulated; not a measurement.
{"film": "amorphous InGaZnO₄ of low density (5.53 g/cm³)", "defect": "one F in place of an O", "series": "F atoms in place of O in amorphous InGaZnO₄ of low density (5.53 g/cm³), from site to site", "method": "Plane-wave PAW DFT in our DFT code, at the one k-point (¼, ¼, ¼) and at the film's own fixed lattice. r²SCAN found the structures, with the middle of a smooth cutoff at 330 eV in the searches and then at 540 eV. HSE06, DD-PBE0 and HISS are single points at those structures, at 510 eV. DD-PBE0 has 1/ε∞ = 0.292 of exact exchange, by the film's calculated ε∞, and HISS is a double range-separated hybrid. An even number of electrons was relaxed without spin, and then tested for a lower magnetic state in r²SCAN, but not in the hybrids. \"HSE06, relaxed\" is no single point, but has each structure converged again in HSE06. At each charge DFT relaxed starting structures about the site. Where a first round of those gave a form of the wanted sort, with an even number of electrons, a learned potential proposed more. The lowest form of that sort was taken, which needn't be the lowest in the cell. Where hops were searched, it then settled, step by step, into any lower minimum that it reaches with its charge kept, either over less than 0.2 eV or, if that minimum is no hop away, by a way no higher than its lowest hop. The film wasn't annealed about it. At +1 it's the ion F⁻ at the chosen O's site, or within 2.5 Å of it. At −1, r²SCAN searched for a form that traps two further electrons on metals, of which one lies within 4.2 Å of that site or of the ion. Where there is none, or the level (+1/−1) lies over the conduction edge, it's a shallow donor as far as this search shows, and any such trap is at most metastable. Its starts had the ion at or beside its site, so that form and level are for an ion that has had no time to diffuse away. Parting into a neutral vacancy and a distant ion is often lower, and is estimated apart, where both were calculated. That adds the vacancy's formation energy to that of the added ion that is its cell's lowest in r²SCAN, with no interaction or barrier. Charge 0 wasn't searched, since all three traps of one electron that we tested gave it to the band in a larger cell. A formation energy has the Fermi level at the same method's conduction edge, counts F from ½F₂ and O from ½O₂ at rest, and has Kumagai and Oba's correction for a charge's images. A level (q/q′) is the Fermi level at which those charges' lowest forms tie. Unless they say otherwise, levels are counted from the same method's conduction edge in the perfect cell, with its atoms at rest, so a positive one is in the band. The valence edge is that cell's highest filled level, and a level under it means that the holes would rather be in the band. Two charges' forms may lie at different places, and what is calculated from both then includes the energy of that move. The edges are from a 2×2×2 mesh through Γ. Electrons that spread over more than a quarter of the atoms are the band's, and give no value. Atoms' charges and spins, lengths and harmonic wavenumbers are r²SCAN's, the last with all but the defect's own atoms held. A free energy adds the ideal gases, those atoms' modes and an O₂'s spin states, less the chosen O's three modes for each O of the film that those atoms include or replace, and no other change in the film's vibrations or edges. To see whether the glass itself had relaxed, each of r²SCAN's forms was undone and relaxed, which can miss a gain. A form one hop away wasn't, and may include one. It's the end of a hop that was recorded, and others may end lower. In, Ga and Zn count as bonded to O, F or N within 2.65, 2.35 and 2.5 Å, and to Cl within 0.35 more. Two anions are bonded within 2.1 Å, or 2.3 with Cl. A metal's count of O leaves out an added O₂. Its bond to O is broken or made if it passes that length by 0.15 Å on both sides. Coordinates are in Å from the middle of the defect's anions, or from the O that has most of a lone hole, as are a form's distances to the chosen site and to other forms. The film's change leaves out any atom that is added or taken out, with its bonds.", "film's_making": "The film is modelled by 8 cubic, periodic and stoichiometric cells of 168 atoms, with no surface and no hydrogen of their own. A learned potential cooled each from a melt, at 10 K/ps from 1,900 to 700 K, in a swollen box that it then released, which left it less dense, with wider voids. r²SCAN relaxed the cells to zero pressure, though a cube keeps a shear stress of about 1 GPa, and aged them: it put a vacancy (neutral, and +2) or a proton at each O, or a hydride beside each metal atom, relaxed, undid that and relaxed again, and kept any form that was over 0.04 eV lower with no O–O or metal–metal bond. A wider search can still find lower ones. A sputtered or ALD film isn't made so, and its structure may differ.", "known_errors": "At 30 sites of ten such defects in three compositions, r²SCAN's search was repeated with up to twice the starts and other random shakes. Of their 55 forms, 51 kept their energy within 0.05 eV. The other four differed by 0.3 to 0.5 eV (20 to 35% of r²SCAN's mean gap), two each way, so a search can miss a lower form. The two that fell were among the five traps beside F or Cl, so the level (+1/−1) may well be too high, there by 0.15 eV. In cells four times as large, relaxed again in r²SCAN at the lower cutoff and with no new search, 55 formation energies moved by 0.13 eV, and 39 levels by 0.12 (root mean squares; both about 9% of that gap). Those of charged added O, of two holes and of two trapped electrons moved by up to 0.5. At the same structures, 16 r²SCAN levels differed in VASP by 0.04 eV, and 47 formation energies by 0.08 (root mean squares; 3 and 6% of that gap). From each method's conduction edge, 27 two-electron levels of added O, and of N, F or Cl in an O's place, lay on average 0.60 eV higher in r²SCAN than in the RPA with G₀W₀'s edge, and 0.42 higher in HSE06 (20 and 14% of G₀W₀'s gap). DD-PBE0's and HISS's differed from the RPA's by 2 and 4% of it (root mean squares).", "lab_check": "No energy or level of this defect in an amorphous film was compared with a measurement, so those and their trends with composition are unchecked. In crystals, the enthalpies of making ZnF₂ and GaF₃ from their metals' oxides and F₂, with O₂ given off, were compared with measured ones, at 298 K and with r²SCAN's harmonic modes. HSE06's were 2.5% off (0.05 eV for each F; a root mean square), within our bar of 0.2 eV, r²SCAN's and DD-PBE0's 3%, and HISS's 6%. In crystalline In₂O₃ and ZnO, r²SCAN's search found no form that traps further electrons. That agrees with measured films of In₂O₃ and (Mg,Zn)O, in which F is a shallow donor, though most of their F gives no carrier. HSE06's gap of amorphous InGaZnO₄ is 21% under measured ones, and DD-PBE0's and HISS's are 8 to 9% over.", "cell": {"atoms": "In24 Ga24 Zn24 O96", "side_Å": 13.16, "film's_density_g/cm³": 5.53}, "site": "cell 4, site 86 (InGaZn), an O that was chosen at random, apart from its cell's others", "that_O_in_the_perfect_film": {"its_metals_(and_how_many_O_each_has)": "Ga at 1.81 Å (4 O), Zn at 1.92 Å (5 O), In at 2.13 Å (5 O)", "Bader_charge_e": -1.3, "electron's_potential_energy_over_the_mean_at_O_eV": -0.04, "atoms_within_3.5_Å_of_it_xyz": "O 0.00 0.00 0.00; Ga -0.84 -0.80 -1.39; Zn -1.13 0.92 1.26; In 1.23 -1.19 1.26; O 0.83 -1.36 -2.12; Ga 2.23 -0.18 -1.56; O 0.18 -0.11 2.74; O 2.78 -0.24 0.23; O -2.06 -2.06 -0.77; O -2.38 1.86 -0.09; O -1.67 0.35 -2.54; O -2.46 -0.43 1.94; O 1.06 -3.03 0.13; Ga -1.77 2.07 -1.86; O -0.15 2.92 -1.78"}, "cell's_gap_eV": {"r²SCAN": 1.46, "HSE06": 2.6, "DD-PBE0": 3.71, "HISS": 3.5, "HSE06, relaxed": 2.68}, "calculated_static_permittivity_in_the_correction": 11.0, "charges": [{"charge": "+1", "starting_structures": "26", "it_is": "a fluoride ion", "its_anions": [{"atom": "F", "its_metals_(and_how_many_O_each_has)": "Ga at 1.88 Å (3 O), Zn at 2.04 Å (4 O), In at 2.35 Å (4 O)", "Bader_charge_e": -0.8}], "from_the_chosen_site_Å": 0.17, "film's_change": {"furthest_move": "O by 0.24 Å"}, "atoms_within_3.5_Å_xyz": "F 0.00 0.00 0.00; Ga -0.75 -0.85 -1.50; Zn -1.11 0.97 1.41; In 1.48 -1.21 1.36; O 0.99 -1.29 -2.01; O 0.28 -0.08 2.65; O 2.78 -0.07 0.26; O -2.19 1.85 -0.06; O -1.89 -2.05 -0.74; Ga 2.46 -0.12 -1.57; O -1.52 0.38 -2.55; O -2.33 -0.46 1.95; Ga -1.58 2.11 -1.83; O 1.24 -2.97 0.20; O 0.08 2.88 -1.76", "its_own_atoms'_wavenumbers_cm⁻¹": [479, 314, 179], "formation_energy_eV": {"r²SCAN": -0.63, "HSE06": -0.37, "DD-PBE0": 0.08, "HISS": -0.03, "HSE06, relaxed": -0.33}, "of_which_the_images'_correction_in_r²SCAN_eV": 0.13, "to_add_for_a_free_energy_eV": {"against": "1 bar of F₂ and 0.2 bar of O₂", "100 °C": -0.06, "250 °C": -0.09, "400 °C": -0.12}}, {"charge": "−1", "starting_structures": "39, of which 23 shared their charge with a band, or had no bond to hold it", "it_is": "a fluoride ion, with two electrons trapped near it", "its_anions": [{"atom": "F", "its_metals_(and_how_many_O_each_has)": "Ga at 1.89 Å (3 O), Zn at 2.08 Å (4 O)", "Bader_charge_e": -0.81}], "trapped_electrons": {"of_the_highest_filled_level": "In with 3 O has 20% (and gains 0.62 e), In with 4 O has 17% (and gains 0.53 e)", "closest_of_those_metals": "In–In at 2.69 Å, against 3.61 in the perfect film"}, "from_the_chosen_site_Å": 0.19, "film's_change": {"furthest_move": "O by 1.28 Å", "move_over_0.5_Å": "2 O, 1 In, 2 Zn and 1 Ga", "bonds_broken": "2 In–O and 2 Zn–O", "bonds_made": "1 In–O and 1 Zn–O"}, "atoms_within_3.5_Å_xyz": "F 0.00 0.00 0.00; Ga -0.94 -0.95 -1.33; Zn -1.13 0.95 1.47; O 0.61 -1.69 -2.00; Ga 2.09 -0.60 -1.61; In 1.99 -0.56 1.80; O 0.20 0.04 2.77; O -1.62 0.33 -2.41; O -2.32 1.82 0.10; O 2.60 -1.44 -0.05; O -2.10 -2.11 -0.59; O -2.38 -0.47 2.05; Ga -1.77 2.04 -1.67; O -0.16 2.90 -1.55; O 2.46 1.14 -2.05", "its_own_atoms'_wavenumbers_cm⁻¹": [440, 268, 163], "trapped_electrons'_Kohn–Sham_level_from_the_conduction_edge_eV": {"r²SCAN": -0.6, "HSE06": -1.28, "DD-PBE0": -2.26, "HISS": -1.83, "HSE06, relaxed": -1.32}, "formation_energy_eV": {"r²SCAN": 0.49, "HSE06": 0.23, "DD-PBE0": -0.22, "HISS": 0.02, "HSE06, relaxed": 0.2}, "of_which_the_images'_correction_in_r²SCAN_eV": 0.05, "to_add_for_a_free_energy_eV": {"against": "1 bar of F₂ and 0.2 bar of O₂"}}], "between_the_charges'_forms_in_r²SCAN_Å": {"+1 and −1": 0.2}, "levels_from_the_conduction_edge_eV": {"(+1/−1)": {"r²SCAN": 0.56, "HSE06": 0.3, "DD-PBE0": -0.15, "HISS": 0.02, "HSE06, relaxed": 0.26}}, "stablest_of_these_charges_at_the_conduction_edge,_before_any_hop": {"r²SCAN": "+1", "HSE06": "+1", "DD-PBE0": "−1", "HISS": "+1", "HSE06, relaxed": "+1"}, "those_methods_agree_on_it": false, "formation_energy_of_this_site's_bare_vacancy,_before_any_settling_elsewhere,_by_charge_eV": {"+2": {"r²SCAN": 4.3, "HSE06": 4.6, "DD-PBE0": 5.63, "HISS": 5.72, "HSE06, relaxed": 4.63}, "0": {"r²SCAN": 3.59, "HSE06": 3.41, "DD-PBE0": 3.49, "HISS": 3.83, "HSE06, relaxed": 3.4}}, "energy_of_filling_it_from_½F₂,_with_electrons_at_the_conduction_edge_eV": {"from charge 0 to +1": {"r²SCAN": -4.21, "HSE06": -3.77, "DD-PBE0": -3.42, "HISS": -3.86, "HSE06, relaxed": -3.73}, "from charge +2 to +1": {"r²SCAN": -4.93, "HSE06": -4.97, "DD-PBE0": -5.56, "HISS": -5.75, "HSE06, relaxed": -4.96}}, "if_it_parts_into_that_vacancy_and_a_distant_ion": {"added_ions_compared_in_this_cell": 2, "formation_energy_of_the_lowest_at_−1_eV": {"r²SCAN": -3.58, "HSE06": -3.53, "DD-PBE0": -4.01, "HISS": -3.96, "HSE06, relaxed": -3.56}, "its_sum_with_the_neutral_vacancy's_eV": {"r²SCAN": 0.01, "HSE06": -0.13, "DD-PBE0": -0.52, "HISS": -0.13, "HSE06, relaxed": -0.16}, "that_sum_over_the_searched_form_at_−1_eV": {"r²SCAN": -0.48, "HSE06": -0.36, "DD-PBE0": -0.3, "HISS": -0.14, "HSE06, relaxed": -0.36}, "level_(+1/−1)_with_that_sum,_from_the_conduction_edge_eV": {"r²SCAN": 0.32, "HSE06": 0.12, "DD-PBE0": -0.3, "HISS": -0.05, "HSE06, relaxed": 0.08}}, "repeats": [{"method": "r²SCAN in VASP 6.6.1, with its usual PAW potentials (In_d, Ga_d, Zn, O and F), at 600 eV and at the same k-point and structures. Where a filled level lies within 0.5 eV of the conduction edge, the lower of a singlet and a triplet is taken. A charged cell's PBEsol start warns of BRMIX, as it begins from neutral atoms. The gases, the alignment, the gap and the edge are VASP's own, the last two from a run at Γ alone.", "cell's_gap_eV": 1.43, "formation_energy_by_charge_eV": {"+1": -0.55, "−1": 0.58}, "level_(+1/−1)_from_the_conduction_edge_eV": 0.56}], "notes": ["In r²SCAN, HSE06, HISS and relaxed HSE06 it's a shallow donor here, unless the ion can leave its site behind, and this form at −1 is at most metastable."], "note_on_the_runs": "A run of rough relaxations has up to four, with the time of all and the steps of the longest.", "run_times": ["rough r²SCAN relaxations of a search, in our DFT code, 28 runs (168 atoms): 107 to 1,728 s each on 4 vCPUs (AMD EPYC, Intel Xeon).", "relaxations with a learned potential, and not DFT (168 atoms): 6 s on one shared H100.", "r²SCAN relaxation and single point, in our DFT code, 3 runs (168 atoms): 232 to 310 s each on 8 vCPUs (AMD EPYC).", "single points in HSE06, DD-PBE0, HISS, with the search for lower states, in our DFT code, 2 runs (168 atoms): 42 to 61 s each on one H100.", "HSE06 relaxation and single point, in our DFT code, 2 runs (168 atoms): 26 to 28 s each on one H100.", "r²SCAN force constants by finite differences, in our DFT code, 3 runs (168 atoms): 215 to 283 s each on 8 vCPUs (AMD EPYC).", "the molecule F₂ in each method, with its modes, in our DFT code (2 atoms): 455 s on 8 vCPUs (Intel Xeon).", "the molecule O₂ in each method, in our DFT code (2 atoms): 229 s on 8 vCPUs (AMD EPYC).", "rough r²SCAN relaxations of a search, in our DFT code (168 atoms): 70 s on 8 vCPUs (AMD EPYC).", "single points in HSE06, DD-PBE0, HISS, with the search for lower states, in our DFT code (168 atoms): 48 s on one H200.", "HSE06 relaxation and single point, in our DFT code (168 atoms): 26 s on one H200.", "single points in r²SCAN, HSE06, DD-PBE0, HISS, with the search for lower states, in our DFT code (168 atoms): 142 s on one H200.", "single points in HSE06, with the search for lower states, in our DFT code (168 atoms): 42 s on one H200."]}